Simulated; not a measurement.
{"formula": "KGaAs2O7", "space_group": "P-1", "property": "spin–orbit splittings at the band edges", "method": {"name": "r²SCAN with spin–orbit coupling", "program": "dft", "known_error": "In our tests on 11 semiconductors with no atom heavier than tellurium, r²SCAN's split-off energies were typically 5% under the measured ones (in Carrier and Wei, arXiv:cond-mat/0403409), while its gaps are usually too narrow, and its spin splittings have had only one test against measurement (Sakano et al., arXiv:1205.3005)."}, "notes": ["The bands, and so the gap, were made self-consistent with spin–orbit coupling, with no atom moved.", "The crystal has an inversion, which with time reversal keeps every level twofold, so no band's spins are split.", "Coordinates of k are in the reciprocal axes of the conventional cell.", "The remaining notes are on the crystal's structure and ground state.", "The gap in r²SCAN is typically 20 to 30% too narrow, by our tests."], "values": {"r²SCAN_gap_without_the_coupling_eV": 3.83, "r²SCAN_gap_with_the_coupling_eV": 3.83, "valence_top_at": "zone-boundary point k = (0, 0, 0.5)", "conduction_bottom_at": "Γ", "valence_spin_splitting_meV": 0, "valence_spin_splitting_coefficient_α_eV_Å": 0, "conduction_spin_splitting_meV": 0, "conduction_spin_splitting_coefficient_α_eV_Å": 0}, "structure": {"cell": {"a": 6.293, "b": 6.381, "c": 8.195, "alpha": 96.24, "beta": 104.06, "gamma": 103.8}, "sites": [["K", "1a", 0, 0, 0], ["K", "1b", 0, 0, 0.5], ["Ga", "2i", 0.3757, 0.6926, 0.2242], ["As", "2i", 0.1735, 0.4652, 0.8096], ["As", "2i", 0.4829, 0.2457, 0.3343], ["O", "2i", 0.0913, 0.6964, 0.2807], ["O", "2i", 0.208, 0.6513, 0.9788], ["O", "2i", 0.2318, 0.6157, 0.6477], ["O", "2i", 0.3112, 0.3767, 0.2225], ["O", "2i", 0.334, 0.2895, 0.83], ["O", "2i", 0.4272, 0.0025, 0.213], ["O", "2i", 0.4476, 0.2363, 0.5286]], "relaxed_in": "r²SCAN", "starting_structure": "a measured one from the Crystallography Open Database"}, "ground_state": {"method": "r²SCAN", "program": "dft", "energy_above_hull_meV_per_atom": 0, "magnetic_order": "none"}, "notes_on_the_results": {"notes": ["Without the coupling, neither edge is a threefold level that lies clear of the other bands, so no split-off energy is given."]}, "run_times": {"this_property": ["r²SCAN+SOC single point with band energies (22 atoms, 40 k-points, with a search for the band edges over many further k-points): 26 s on 16 vCPUs (AMD EPYC)."]}}